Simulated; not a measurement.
{"formula": "Mg5MnSb4", "space_group": "P3m1", "property": "refractive index and optical absorption", "method": {"name": "r²SCAN+rVV10 by independent particles, moved to HSE06's gap, without excitons, local fields, phonons or spin–orbit coupling", "program": "dft", "known_error": "We have no test on magnets, and in our tests on 54 other crystals with direct gaps over 1.2 eV, it missed the refractive index measured below the gap by 3% on average."}, "notes": ["In a magnet one shift for all transitions is crude, and those within an ion's own shell, which colour many such crystals, are missing. Its magnetic order, with its orbitals, has less symmetry than the given structure, and so adds to any difference between polarisations. Domains, or warmth, would average that part out. If p, d or f levels of Sb form a band edge, spin–orbit coupling mixes them, which can brighten a weak or forbidden transition, though not one that parity forbids, and can shrink the spread between polarisations.", "Spin–orbit coupling, which is left out, narrows the band gap by an estimated 0.12 eV, and may move the onsets by as much.", "The onsets share the error of HSE06's gap. We have no test on such magnets, and in our tests on 44 magnetic insulators of 3d metals HSE06 missed the measured gap by 0.7 eV on average.", "The remaining notes are on the crystal's structure and ground state.", "A non-collinear magnetic order, of which none was calculated, may be lower.", "Without a U, the gap in r²SCAN+rVV10 of a compound with moments on an open d shell can be several times too narrow.", "With spin–orbit coupling a gap in r²SCAN+rVV10 is usually too narrow, so it needn't be nearer the real one than the gap without.", "r²SCAN+rVV10 can choose the wrong magnetic order, or give one to a crystal that really has none."], "caution": "Some of these results are doubtful; see the notes after them.", "structure": {"cell": {"a": 4.518, "c": 14.376}, "sites": [["Mg", "1a", 0, 0, 0], ["Mg", "1a", 0, 0, 0.4973], ["Mg", "1b", "1/3", "2/3", 0.1856], ["Mg", "1b", "1/3", "2/3", 0.6814], ["Mg", "1c", "2/3", "1/3", 0.8667], ["Mn", "1c", "2/3", "1/3", 0.3681], ["Sb", "1a", 0, 0, 0.2998], ["Sb", "1a", 0, 0, 0.796], ["Sb", "1c", "2/3", "1/3", 0.0708], ["Sb", "1c", "2/3", "1/3", 0.5664]], "relaxed_in": "r²SCAN+rVV10", "starting_structure": "a calculated one from the Alexandria database"}, "values": {"refractive_index_at_long_wavelengths": 3.54, "electronic_permittivity": 12.6, "refractive_index_at_589_nm": 4.57, "refractive_index_at_589_nm_by_polarisation": {"across c": 4.28, "along c": 5.1}, "birefringence_at_long_wavelengths": 0.197, "birefringence_at_589_nm": 0.836, "abbe_number": null, "onset_of_direct_absorption_at_1_per_μm_eV": 1.29, "onset_above_band_gap_eV": 0.52, "onset_of_direct_absorption_at_10_per_μm_eV": 1.9, "direct_absorption_at_589_nm_per_μm": 18, "efficiency_of_an_ideal_solar_cell_0.5_μm_thick_by_direct_absorption_percent": 18.0}, "ground_state": {"method": "r²SCAN+rVV10", "program": "dft", "energy_above_hull_meV_per_atom": 27, "magnetic_order": "antiferromagnetic"}, "notes_on_the_results": {"notes": ["Every transition is moved up by 0.05 eV, which makes the least direct gap 0.87 eV, as in HSE06. The band gap in HSE06 is 0.77 eV, and without phonons nothing is absorbed between the two.", "The transition across r²SCAN+rVV10's least direct gap is weak: its Kane energy 2|p|²/m is 0.10 eV, as a mean over polarisations (0.02 across c and 0.27 along c). The first transition at that point whose mean Kane energy is 1 eV or more lies 1.26 eV higher.", "Direct absorption that is under 1 per μm, but can still matter in a thick piece, begins at the least direct gap of 0.87 eV.", "Some polarisation reaches 1 per μm at 1.07 eV, and at 1.41 eV all of them do, a spread of 0.33 eV. By axis, it is first reached at 1.23 eV across c and 1.33 eV along c.", "Up to 8 eV, the mean ε₂, smoothed by 0.1 eV, has a peak of 21 at 3.9 eV.", "Light of 589 nm lies above the direct gap, so the index there is the real part of a complex one, which we haven't tested and which can change fast with the wavelength. The mean index doesn't rise from 656 nm to 486, where it is 4.51 and 4.47, so it has no Abbe number.", "Sunlight (AM1.5G) offers 56.5 mA/cm² above the band gap of 0.77 eV, of which a film 500 nm thick on a mirror, with no reflection at its front, absorbs 40.8 by direct transitions. With only the radiative loss of a perfect absorber with that gap, a film's efficiency would be 18.0%.", "The order of its spins splits polarisations that the given structure makes alike, so the spread of the onsets is unsure, and the birefringence may owe something to that order.", "The remaining notes are on the crystal's structure and ground state.", "In its magnetic order, a distortion shifts atoms by up to 0.02 Å, which is averaged out in the structure that is given."]}, "run_times": {"this_property": ["HSE06 single point with band energies (20 atoms, 15 k-points, bands at 10 k-points, spin-polarised): 3.8 min on 16 vCPUs (AMD EPYC).", "HSE06 single point (20 atoms, 15 k-points, spin-polarised): 31 s on 16 vCPUs (AMD EPYC).", "r²SCAN+rVV10 single point with independent-particle optics (20 atoms, 80 k-points, 40-point k-mesh for the optics, 227 bands, k·p interpolation between the k-points, spin-polarised): 1.8 min on 16 vCPUs (AMD EPYC).", "r²SCAN+rVV10 single point with independent-particle optics (20 atoms, 80 k-points, 1 k-point for the optics, 40 empty bands, spin-polarised): 94 s on 16 vCPUs (AMD EPYC).", "Together these used 2.0 vCPU-hours."]}}